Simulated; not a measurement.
{"formula": "LiSnRuO4", "space_group": "Imma", "property": "magnetic ground state among collinear orders", "method": {"name": "r²SCAN", "program": "dft", "known_error": "On oxides and halides that come out as metals without a U in our tests, it told rightly whether a magnet has a net moment or is an antiferromagnet in 25 of 44, and gave moments to 32 of 38 that have no magnetic order. Its competing phases and elements may have used any of our builds. Put on one zero, their energies agreed within 0.13 meV per atom in nine of ten, but about one magnetic run in fifty ended in another state."}, "notes": ["The moments are spins alone, and a site's is that within a sphere whose radius is about 0.4 of its atom's shortest bond.", "The values with spin–orbit coupling rest on a further run, with no atom moved and the spins started along c. All the others leave it out.", "Without a U, r²SCAN can turn an insulating oxide or halide with moments into a metal.", "r²SCAN can give a metal moments that are too large, or that the real one lacks, and can choose the wrong order."], "caution": "Some of these results are doubtful; see the notes after them.", "structure": {"cell": {"a": 5.581, "b": 6.332, "c": 9.016}, "sites": [["Li", "4e", 0, 0.25, 0.6315], ["Sn", "4a", 0, 0, 0], ["Ru", "4c", 0.25, 0.25, 0.25], ["O", "8h", 0, 0.0103, 0.2289], ["O", "8i", 0.2426, 0.25, 0.018]], "relaxed_in": "r²SCAN", "starting_structure": "a calculated one from the Alexandria database"}, "values": {"magnetic_order": "ferromagnetic", "kind_of_order_is_decided_in_this_method": false, "net_moment_μB_per_formula_unit": 0.25, "magnetisation_T": 0.036, "site_moments_μB": {"Ru": 0.17}, "spin_polarisation_at_fermi_level_percent": -66, "with_spin_orbit": {"sizes_of_spin_moments_μB": {"Ru": 0.25}, "net_spin_moment_μB_per_formula_unit": 0.37}, "without_it_on_the_same_k_points": {"sizes_of_spin_moments_μB": {"Ru": 0.26}, "net_spin_moment_μB_per_formula_unit": 0.37}, "list_of_orders": [{"order": "parallel spins", "energy_meV_per_magnetic_atom": 0}, {"order": "spins opposed in half of the Ru–Ru pairs at 5.51 Å", "energy_meV_per_magnetic_atom": 1.2}, {"order": "spins opposed in all of the Ru–Ru pairs at 5.51 Å", "energy_meV_per_magnetic_atom": 2.4}, {"order": "no moments", "energy_meV_per_magnetic_atom": 15.1}]}, "ground_state": {"method": "r²SCAN", "program": "dft", "energy_above_hull_meV_per_atom": 71}, "notes_on_the_results": {"notes": ["By their coarse meshes of k-points, the list's energies can be several meV off.", "The polarisation is averaged over about 0.1 eV, and is negative since it favours the minority spin.", "The magnetic order is undecided, since the lowest states are too close to rank with confidence. The values are for one of them.", "This is the lowest state found from nine collinear starts. The list's distances and energies, per Ru, are from rougher runs with fewer k-points, on the structure relaxed from parallel spins. With the full k-points, and relaxed only where that promised a gain, the best other state lies 1.0 meV per Ru higher.", "Its states at the Fermi level have no value with spin–orbit coupling, since the ground state and the further runs with it and without it don't all have the same net moment, which may or may not be the coupling's doing."]}}